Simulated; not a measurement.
{"formula": "TiAu2", "space_group": "I4/mmm", "property": "relaxed structure and ground state", "method": {"name": "SCAN", "program": "VASP 6.6.1", "in_general": "The crystal is relaxed with density functional theory in VASP, a plane-wave PAW code, using SCAN, a meta-GGA functional, with spin. DFT starts from a learned potential's guess (PET-MAD or PET-OMat) where that lies near the starting structure, and from the starting structure too where the guess goes far. A few collinear magnetic orders are tried wherever a moment survives, and the relaxation keeps the starting symmetry unless such an order lowers it. All this is at 0 K, for perfectly ordered crystals, without zero-point energy, spin–orbit coupling, a Hubbard U or long-range dispersion forces. VASP gives the energies, forces and stresses, and our own optimiser moves the atoms and the cell, with the stress corrected for the finite cutoff."}, "values": {"volume_Å3_per_atom": 16.42, "density_g_per_cm3": 14.9, "formation_energy_eV_per_atom": -0.653, "band_gap_eV": 0.0, "magnetic_order": "antiferromagnetic", "net_spin_moment_μB_per_formula_unit": 0.0, "largest_atomic_spin_moment_μB": 0.5}, "structure": {"cell": {"a": 3.417, "c": 8.437}, "sites": [["Ti", "2a", 0, 0, 0], ["Au", "4e", 0, 0, 0.335]], "relaxed_in": "SCAN", "starting_structure": "a calculated one from the Materials Project", "before_relaxation": {"space_group": "I4/mmm", "cell": {"a": 3.437, "c": 8.579}, "sites": [["Ti", "2a", 0, 0, 0], ["Au", "4e", 0, 0, 0.3356]]}}, "notes_on_the_results": {"notes": ["Relaxed TiAu₂: space group I4/mmm, 3 atoms in the primitive cell, 16.42 Å³ per atom, 14.90 g/cm³", "Neighbours: Ti has 10 Au (8 at 2.79 and 2 at 2.83 Å) and 4 Ti at 3.42 Å. Au has 5 Au (1 at 2.78 and 4 at 2.81 Å) and 5 Ti (4 at 2.79 and 1 at 2.83 Å).", "Formation energy: −0.653 eV per atom, from ω-Ti (space group P6/mmm, ferrimagnetic in SCAN, unlike the real metal; SCAN puts this form 27 meV per atom lower than hcp Ti) and fcc Au (space group Fm-3m).", "Magnetism: antiferromagnetic, with no net moment. Spins are parallel out to 4.83 Å, and opposed in all of the Ti–Ti pairs at 4.86 Å and in none at 6.83 Å. The spins form alternating (001) layers, 4.2 Å apart. The moments within atomic spheres, whose radii are about 0.4 of each atom's shortest bond and so grow with it, are Ti ±0.50 μB.", "This is the lowest state found from five collinear starts. On the structure relaxed from parallel spins, rougher runs with fewer k-points give the states these energies in meV per Ti, by the share of Ti–Ti pairs that are opposed: this order (none at 3.42 Å, none at 4.83 Å and all at 4.86 Å), −14.7; parallel (0.3 μB on Ti), 0; half at 3.42 Å, all at 4.83 Å and half at 4.86 Å (0.4 μB on Ti), +8.5; no moments, +23. With the full k-points, and relaxed only where that promised a gain, this state lies 14.2 meV per Ti below parallel spins. This order promised next to none, so its structure is the one to which the parallel start relaxed.", "Band gap (SCAN): none, so it is a metal. The density of states at the Fermi level, averaged over about 0.1 eV, is 0.40 per eV per atom."]}, "run_times": {"this_calculation": ["VASP, SCAN single point, 6 runs (light settings): from 54 s (3 atoms, 128 k-points, spin-polarised) to 8.1 min (6 atoms, 256 k-points, spin-polarised) on 4 vCPUs (AMD EPYC), summing to 18 min.", "VASP, SCAN single point, 2 runs (6 atoms, spin-polarised): 2.9 min (288 k-points, light settings) and 7.5 min (1,152 k-points) on 16 vCPUs (AMD EPYC).", "The learned potential PET-OMat, finite-difference Hessian to precondition DFT's relaxation, 2 runs (3 atoms): 11 s each on 4 vCPUs (AMD EPYC).", "VASP, SCAN relaxation (3 atoms, 400 k-points, spin-polarised, 3 steps): 4.6 min on 4 vCPUs (AMD EPYC).", "VASP, SCAN relaxation (3 atoms, 2,304 k-points, spin-polarised, 3 steps): 3.9 min on 16 vCPUs (Intel Xeon).", "VASP, SCAN single point with band energies (6 atoms, 1,152 k-points, bands at 115 k-points, spin-polarised): 11 min on 16 vCPUs (AMD EPYC).", "Together these used 8.4 vCPU-hours."]}}